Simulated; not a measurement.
{"formula": "CaAlGe", "space_group": "Pnma", "property": "Bader charges", "method": {"name": "r²SCAN, with Bader's analysis of the density", "program": "our DFT code", "known_error": "In our tests on over 100 crystals, our DFT code's and VASP's mean charges of an element differed by 0.01 e in the median, and by about 0.3 e at most, in perchlorates, where our DFT code's match a calculation with all the electrons."}, "notes": ["A Bader charge is not an oxidation state: in a salt it's usually smaller, and in an alloy it also counts how the atoms share the space.", "Our own script averages the atoms' charges, and gives any maximum of the density on a bond between two like atoms of a non-metal or metalloid to those atoms.", "Electrons between the atoms, as in an electride, count as an atom's unless the density has a maximum there."], "caution": "The crystal's structure or ground state is in some doubt; see the notes after the results.", "values": {"mean_charges_e": {"Ca": 1.33, "Al": 0.89, "Ge": -2.22}, "mean_basin_volumes_Å3": {"Ca": 14.5, "Al": 16.0, "Ge": 34.7}}, "structure": {"cell": {"a": 7.09, "b": 4.131, "c": 8.9}, "sites": [["Ca", "4c", 0.0228, 0.25, 0.1814], ["Al", "4c", 0.1404, 0.25, 0.5613], ["Ge", "4c", 0.2757, 0.25, 0.8992]], "relaxed_in": "r²SCAN", "starting_structure": "a calculated one from the Alexandria database"}, "ground_state": {"method": "r²SCAN", "program": "our DFT code", "energy_above_hull_meV_per_atom": 60, "magnetic_order": "none"}, "notes_on_the_results": {"notes": ["The remaining notes are on the crystal's structure and ground state.", "Another structure of this formula, one built by analogy with a form of CaGaGe, in space group P6_3/mmc, lies 42 meV per atom below the crystal."]}, "run_times": {"this_property": ["Our DFT code, r²SCAN single point with Bader charges (12 atoms, 320 k-points): 29 s on 4 vCPUs (AMD EPYC)."]}}